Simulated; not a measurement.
{"formula": "CaB5O8(OH)·H2O", "space_group": "P2_1/c", "property": "Bader charges", "method": {"name": "r²SCAN+rVV10, with Bader's analysis of the density", "program": "our DFT code", "known_error": "In our tests on over 100 crystals, our DFT code's and VASP's mean charges of an element differed by 0.01 e in the median, and by about 0.3 e at most, in perchlorates, where our DFT code's match a calculation with all the electrons."}, "notes": ["Sites are numbered by element in the order of the structure's list, and are given only where an element's atoms differ by 0.05 e or more.", "A Bader charge is not an oxidation state: in a salt it's usually smaller, and in an alloy it also counts how the atoms share the space.", "Our own script averages the atoms' charges, and gives any maximum of the density on a bond between two like atoms of a non-metal or metalloid to those atoms.", "The remaining notes are on the crystal's structure and ground state.", "The gap in r²SCAN+rVV10 is typically 20 to 30% too narrow, by our tests."], "structure": {"cell": {"a": 6.511, "b": 19.355, "c": 6.513, "beta": 119.4}, "sites": [["Ca", "4e", 0.1813, 0.1933, 0.0414], ["H", "4e", 0.1213, 0.0391, -0.0542], ["H", "4e", 0.1764, 0.5426, 0.093], ["H", "4e", 0.374, 0.0519, 0.1571], ["B", "4e", 0.0872, 0.155, 0.551], ["B", "4e", 0.2222, 0.6841, 0.3487], ["B", "4e", 0.3229, 0.6716, 0.0417], ["B", "4e", 0.3239, 0.0491, 0.6478], ["B", "4e", 0.4866, 0.6599, 0.7685], ["O", "4e", 0.0099, 0.1912, 0.3204], ["O", "4e", 0.0921, 0.6659, 0.8764], ["O", "4e", 0.1082, 0.0813, 0.5249], ["O", "4e", 0.2149, 0.0718, 0.0677], ["O", "4e", 0.2724, 0.6905, 0.5745], ["O", "4e", 0.3, 0.1884, 0.7257], ["O", "4e", 0.3337, 0.5217, 0.1632], ["O", "4e", 0.3902, 0.6721, 0.282], ["O", "4e", 0.4733, 0.5855, 0.7393], ["O", "4e", 0.5023, 0.6781, 0.9968]], "relaxed_in": "r²SCAN+rVV10", "starting_structure": "a measured one from the Crystallography Open Database"}, "values": {"mean_charges_e": {"Ca": 1.69, "H": 0.63, "B": 2.43, "O": -1.57}, "charges_of_unlike_sites_e": {"H1": 0.6, "H2": 0.64, "H3": 0.65, "O1": -1.63, "O2": -1.63, "O3": -1.63, "O4": -1.24, "O5": -1.63, "O6": -1.62, "O7": -1.46, "O8": -1.64, "O9": -1.63, "O10": -1.63}, "mean_basin_volumes_Å3": {"Ca": 11.9, "H": 2.3, "B": 1.4, "O": 15.1}}, "ground_state": {"method": "r²SCAN+rVV10", "program": "our DFT code", "energy_above_hull_meV_per_atom": 8, "magnetic_order": "none"}, "run_times": {"this_property": ["Our DFT code, r²SCAN+rVV10 single point with Bader charges (76 atoms, 72 k-points): 73 s on 16 vCPUs (AMD EPYC)."]}}